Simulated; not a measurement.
{"formula": "TiSe2", "space_group": "P-3m1", "property": "the optical frequencies, with the atoms that move in each", "method": {"name": "lattice dynamics at Γ, starting from the crystal as relaxed in PBE", "program": "our DFT code", "run_in": "PBE", "as_run": ["Our DFT code calculated the vibrations at Γ by perturbation theory in PBE, for the relaxed crystal."], "in_general": "The harmonic frequencies at the zone centre of the primitive cell are calculated in the ground state's own method and magnetic order, for a metal or an insulator. They leave out the longitudinal shift, anharmonicity and the rest of the zone, so they can't show that a crystal is stable. Against 15 or more crystals' measurements, r²SCAN's and HSE06's highest frequency was typically 2 or 3% off, more if soft. Our DFT code gives the force constants, or VASP the forces on displaced atoms, from which our own scripts take them. The scripts impose the crystal's symmetry and the acoustic sum rule, and find the modes."}, "notes": ["Our DFT code calculated the vibrations at Γ by perturbation theory in PBE, for the relaxed crystal."], "structure": {"cell": {"a": 3.541, "c": 6.729}, "sites": [["Ti", "1a", 0, 0, 0], ["Se", "2d", "1/3", "2/3", 0.2301]], "relaxed_in": "PBE", "starting_structure": "a measured one from the Crystallography Open Database"}, "values": {"lowest_optical_vibration_at_Γ_in_cm⁻¹": 118, "highest_vibration_at_Γ_without_the_longitudinal_shift_in_cm⁻¹": 287}, "notes_on_the_results": {"notes": ["Optical vibrations at Γ in cm⁻¹, each with the element that has the largest share of its kinetic energy: 118 (×2, 77% Ti), 133 (×2, 100% Se), 189 (100% Se), 287 (77% Ti).", "Each element's frequency in cm⁻¹, if one of its atoms moved in every primitive cell, all in step, with the other atoms held, as a root mean square over sites and directions: Ti 168 and Se 127. That leaves out the forces between an atom and its own copies, the nearest 3.5 Å away, so an atom that moved alone could be far faster. The root mean square of all the frequencies at Γ, with the three acoustic ones as zero, is 142 cm⁻¹."]}, "run_times": {"this_calculation": ["Our DFT code, PBE DFPT Γ-point phonons with their ground state (3 atoms, 3,610 k-points): 39 s on 16 vCPUs (AMD EPYC)."]}}